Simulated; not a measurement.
{"formula": "NaTl3Zn2F8", "space_group": "P-3m1", "property": "electric field gradients and quadrupole couplings", "method": {"name": "r²SCAN", "program": "dft", "known_error": "In our tests on 74 crystals, 83 quadrupole couplings of various elements lay typically 10% from the measured ones, and within 25% four times in five, though small ones can be far off."}, "notes": ["The gradients are for atoms at rest. Vzz is the tensor's principal value of largest size. A coupling is the size of eQVzz/h, for the isotope's tabulated quadrupole moment Q (Stone, IAEA, INDC(NDS)-0833, 2021). A site's number counts its element's sites in the structure's order.", "Spin–orbit coupling is left out, which can move the gradients at and beside Tl. In our tests it moved some heavy elements' by next to nothing, and Bi's in Bi₂Se₃ by over half.", "We haven't compared a gradient at Tl1 and Tl2 with measurement, so the known error doesn't cover it.", "The remaining notes are on the crystal's structure and ground state.", "Without spin–orbit coupling, the gap in r²SCAN of a halide of Tl or Pb is typically about 10% too narrow.", "With spin–orbit coupling a gap in r²SCAN is usually too narrow, so it needn't be nearer the real one than the gap without."], "structure": {"cell": {"a": 5.981, "c": 7.711}, "sites": [["Na", "1a", 0, 0, 0], ["Tl", "1b", 0, 0, 0.5], ["Tl", "2d", "1/3", "2/3", 0.1444], ["Zn", "2d", "1/3", "2/3", 0.7063], ["F", "2d", "1/3", "2/3", 0.4639], ["F", "6i", 0.1652, 0.8348, 0.8062]], "relaxed_in": "r²SCAN", "starting_structure": "a calculated one from the Alexandria database"}, "values": {"sites": {"Na": {"Vzz_1e21_V_per_m2": -0.92, "asymmetry": 0.0, "Vzz_axis": "along c", "isotope": "23Na", "quadrupole_coupling_size_MHz": 2.3, "highest_NQR_line_MHz": 1.15}, "Tl1": {"Vzz_1e21_V_per_m2": -10.8, "asymmetry": 0.0}, "Tl2": {"Vzz_1e21_V_per_m2": -10.3, "asymmetry": 0.0}, "Zn": {"Vzz_1e21_V_per_m2": -2.18, "asymmetry": 0.0, "isotope": "67Zn", "quadrupole_coupling_size_MHz": 6.43, "highest_NQR_line_MHz": 1.93}, "F1": {"Vzz_1e21_V_per_m2": 9.15, "asymmetry": 0.0}, "F2": {"Vzz_1e21_V_per_m2": 6.18, "asymmetry": 0.06}}}, "ground_state": {"method": "r²SCAN", "program": "dft", "energy_above_hull_meV_per_atom": 62, "magnetic_order": "none"}, "run_times": {"this_property": ["r²SCAN single point with electric field gradients (14 atoms, 240 k-points): 19 s on 4 vCPUs (Intel Xeon)."]}}